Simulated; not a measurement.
{"formula": "Na3IBr6", "space_group": "P2_1/c", "property": "relaxed structure and formation energy", "method": {"name": "r²SCAN+rVV10", "program": "dft"}, "notes": ["The values with spin–orbit coupling rest on a further run, with no atom moved. All the others leave it out.", "The hull is built from a list of measured and predicted phases of these elements, in the same method. Most of those were relaxed by a learned potential and then loosely by DFT, which in a few left the potential's cell as it was.", "A label such as Na1 counts that element's sites, in the structure's order.", "The formation energy is relative to bcc Na, solid I₂ and solid Br₂.", "Our list of phases has no other structure of this formula, so none was compared.", "The gap of a halide in r²SCAN+rVV10 is typically 25 to 35% too narrow, by our tests.", "With spin–orbit coupling a gap in r²SCAN+rVV10 is usually too narrow, so it needn't be nearer the real one than the gap without."], "caution": "Some of these results are doubtful; see the notes after them.", "values": {"formation_energy_eV_per_atom": -1.027, "energy_above_hull_meV_per_atom": 71, "cohesive_energy_eV_per_atom": 2.4, "band_gap_eV": 1.92, "gap_is_direct": false, "least_direct_gap_eV": 2.02, "density_g_per_cm3": 3.69, "volume_Å3_per_atom": 30.4, "magnetic_order": "none", "formation_energy_with_spin_orbit_eV_per_atom": -1.025, "band_gap_with_spin_orbit_eV": 1.74, "least_direct_gap_with_spin_orbit_eV": 1.82, "dimensions_of_bonding": 3, "is_polar": false, "nearest_neighbours_Å": {"I–Br": 2.69, "Na–Br": 2.89}, "neighbours": {"Na1": "6 Br (2 at 2.89, 2 at 3.04 and 2 at 3.18 Å)", "Na2": "6 Br at 2.90 to 3.22 Å [1 more Br at 3.79 Å]", "I": "4 Br (2 at 2.69 and 2 at 2.71 Å) [IBr₄ square]", "Br1": "4 Na at 2.90 to 3.13 Å", "Br2": "1 I at 2.71 Å and 3 Na (1 at 3.05, 1 at 3.18 and 1 at 3.22 Å)", "Br3": "1 I at 2.69 Å and 2 Na at 2.89 and 3.03 Å"}, "lowest_mixture_of_other_formulas": [{"formula": "NaBr", "space_group": "Fm-3m", "share_of_atoms": 0.6, "formation_energy_eV_per_atom": -1.8, "structure_is_from": "the Materials Project"}, {"formula": "IBr3", "space_group": "P-1", "share_of_atoms": 0.4, "formation_energy_eV_per_atom": -0.043, "structure_is_by_analogy": true}], "energy_above_that_mixture_meV_per_atom": 71}, "structure": {"cell": {"a": 5.363, "b": 7.997, "c": 15.064, "beta": 109.75}, "sites": [["Na", "2a", 0, 0, 0], ["Na", "4e", 0.3267, 0.1524, 0.7446], ["I", "2d", 0.5, 0, 0.5], ["Br", "4e", 0.1072, 0.0003, 0.2112], ["Br", "4e", 0.2429, 0.66, 0.1022], ["Br", "4e", 0.4659, 0.2057, 0.0809]], "relaxed_in": "r²SCAN+rVV10", "before_relaxation": {"source": "a calculated one from the Alexandria database", "space_group": "P2_1/c", "cell": {"a": 6.428, "b": 7.873, "c": 14.942, "beta": 110.26}, "sites": [["Na", "2a", 0, 0, 0], ["Na", "4e", 0.2606, 0.1517, 0.745], ["I", "2d", 0.5, 0, 0.5], ["Br", "4e", 0.0687, 0.0106, 0.2005], ["Br", "4e", 0.3189, 0.6997, 0.1066], ["Br", "4e", 0.4088, 0.2204, 0.0862]]}}, "notes_on_the_results": {"notes": ["DFT reaches this structure both by itself and after a learned potential has taken the relaxation's first steps. No distortion of lower symmetry was looked for, except any that an order of spins or orbitals brings, so the crystal may be unstable against one.", "The crystal's relaxation moved far from the starting structure.", "Through its 6 Br, Na1 shares edges with 4 Na, and corners with 4 Na (Na–Br–Na 111 to 158°) and 4 I. Through its 6 Br, Na2 shares edges with 4 Na and 1 I, and corners with 6 Na (Na–Br–Na 111 to 158°) and 1 I. Through its 4 Br, I shares edges with 2 Na, and corners with 6 Na.", "No moments survive from a start with parallel spins.", "The band gap is indirect, from a point near k = (0.5, 0.19, 0) to Γ. The least direct gap lies at a point near k = (0.17, 0, 0.32). Here k is in the reciprocal axes of the conventional cell."], "on_the_method": {"known_error": "On compounds with a large volume per atom in our tests, it missed measured formation enthalpies by 0.06 eV per atom and volumes by 1.7% on average. Its competing phases and elements may have used any of our builds. Put on one zero, their energies agreed within 0.13 meV per atom in nine of ten, but about one magnetic run in fifty ended in another state."}}, "run_times": {"relaxation_and_ground_state": ["The learned potential PET-MAD, first guess at the structure, which DFT may not use (20 atoms): 20 s on 4 vCPUs (AMD EPYC).", "r²SCAN+rVV10 single point, 3 runs (20 atoms): from 5 s (18 k-points, spin-polarised) to 5 s (72 k-points) on 16 vCPUs (AMD EPYC), summing to 15 s.", "r²SCAN+rVV10 single point (20 atoms, 12 k-points): 12 s on 4 vCPUs (Intel Xeon).", "r²SCAN+rVV10 relaxation, 4 runs (20 atoms): from 6 s (20 k-points, 2 steps) to 25 s (18 k-points, 12 steps) on 16 vCPUs (Intel Xeon), summing to 55 s.", "r²SCAN+rVV10 single point with band energies, 3 runs (20 atoms, 20 k-points): from 8 s (bands at 56 k-points) to 13 s (bands at 20 k-points) on 16 vCPUs, summing to 34 s.", "r²SCAN+rVV10+SOC single point with band energies, 2 runs (20 atoms, 12 k-points): 12 s (bands at 15 k-points) and 38 s (with a search for the band edges over many further k-points) on 16 vCPUs.", "Together these used 43 vCPU-minutes."]}}